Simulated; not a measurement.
{"formula": "Zr2RuRh", "space_group": "P4/mmm", "property": "orbital make-up of the electronic states", "method": {"name": "r²SCAN, with Löwdin's projections of the states", "program": "our DFT code", "known_error": "In our tests on 61 crystals, our DFT code and VASP agreed within 0.05 eV on a centre and 1 point on a share nine times in ten, but another choice of orbitals often changes a share by 10 to 60% of itself, and typically moves a centre by 0.1 eV, or by 0.3 for an early metal's d and 0.7 for a metal's p."}, "notes": ["Our DFT code projects the states on free atoms' orbitals, made orthogonal by Löwdin's method, and our own script averages over energy, so counts and shares are approximate.", "A shell's centre is the mean energy of the middle 80% of its filled states, over all its element's atoms, and its marks are the means around their 10% and 90% points. Its count includes its share of the bonds, so a formally empty shell has one too.", "Energies are from the Fermi level, and states are counted down to −12 eV, or −17 for Zr 4d. A shell may have gaps between its marks, so its centre is a mean and needn't be a level. Weight in a distant band can pull a mark far out, and the centre too.", "Densities of states are of both spins, and are converged to about 5%, except beside narrow peaks and in dips. Those at the Fermi level are averaged over about 0.1 eV, so beside a steep edge they take in its tail.", "The rest of the states lies in shells that aren't named, such as most elements' outer s, or in no orbital, as between the atoms. Most metals' empty p shells aren't projected on, so their neighbours' counts and shares take in part of that weight."], "structure": {"cell": {"a": 4.615, "c": 3.28}, "sites": [["Zr", "2e", 0, 0.5, 0.5], ["Ru", "1a", 0, 0, 0], ["Rh", "1c", 0.5, 0.5, 0]], "relaxed_in": "r²SCAN", "starting_structure": "a calculated one from the Alexandria database"}, "values": {"filled_shells": {"Zr 4d": {"electrons_per_atom": 2.9, "centre_eV": -3.12, "lower_mark_eV": -4.7, "upper_mark_eV": -0.8}, "Ru 4d": {"electrons_per_atom": 7.4, "centre_eV": -2.9, "lower_mark_eV": -4.4, "upper_mark_eV": -1.6}, "Rh 4d": {"electrons_per_atom": 8.3, "centre_eV": -3.38, "lower_mark_eV": -4.6, "upper_mark_eV": -1.7}}, "states_at_the_fermi_level_per_eV_per_atom": 0.77, "mean_states_per_eV_per_atom_in_ranges_from_the_fermi_level": {"−1.5 to 0 eV": 0.4, "−0.3 to 0 eV": 0.59, "0 to 0.3 eV": 0.82, "0 to 1.5 eV": 1.18}, "shares_at_the_fermi_level_percent": {"Zr 4d": 43, "Rh 4d": 29, "Ru 4d": 17, "the rest": 11}, "states_at_the_fermi_level_per_eV_per_atom_of_its_element": {"Zr 4d": 0.66, "Ru 4d": 0.53, "Rh 4d": 0.89}}, "ground_state": {"method": "r²SCAN", "program": "our DFT code", "energy_above_hull_meV_per_atom": 48, "magnetic_order": "none"}, "notes_on_the_results": {"notes": ["Within 1.5 eV of the Fermi level the density of states, per eV and atom and averaged over about 0.1 eV, is highest (1.42) at +1.15 eV. Within 1.5 eV of the Fermi level it is lowest (0.26) at −0.80 eV."]}, "run_times": {"this_property": ["Our DFT code, r²SCAN single point with density of states (4 atoms, 704 k-points, 3,920-point k-mesh for the density of states): 68 s on 4 vCPUs (Intel Xeon)."]}}